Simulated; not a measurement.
{"formula": "Mn3RuIr12", "space_group": "P4/mmm", "property": "Mössbauer parameters", "of": {"nucleus": "193Ir"}, "method": {"name": "r²SCAN", "program": "dft", "known_error": "These runs use the DFT code's usual PAW data, as the ground state did."}, "notes": ["The hyperfine field rests on the calculated magnetic order, leaves out its orbital and dipolar parts, which can be as large, and isn't given as a value. It has hardly been tested at this nucleus, and may be several times off.", "Spin–orbit coupling is left out, which can move the gradients at and beside Ir. In our tests it moved some heavy elements' by next to nothing, and Bi's in Bi₂Se₃ by over half.", "The gradients are those of the magnetic state, whose order, uneven filling of the orbitals or slight distortion can give a site a gradient or an asymmetry that the structure's symmetry forbids.", "The remaining notes are on the crystal's structure and ground state.", "r²SCAN can give a metal moments that are too large, or that the real one lacks, and can choose the wrong order."], "caution": "Some of these results are doubtful; see the notes after them.", "values": {"sites": {"Ir1": {"isomer_shift_mm_per_s": 0.43, "quadrupole_splitting_mm_per_s": -0.98, "Vzz_1e21_V_per_m2": -6.34, "asymmetry": 0, "Vzz_axis": "along c", "contact_hyperfine_field_T": null}, "Ir2": {"isomer_shift_mm_per_s": 0.51, "quadrupole_splitting_mm_per_s": -0.14, "contact_hyperfine_field_T": null}, "Ir3": {"isomer_shift_mm_per_s": 0.39, "quadrupole_splitting_mm_per_s": -0.89, "Vzz_1e21_V_per_m2": -5.8, "asymmetry": 0, "Vzz_axis": "along c", "contact_hyperfine_field_T": null}, "Ir4": {"isomer_shift_mm_per_s": 0.45, "quadrupole_splitting_mm_per_s": -0.43, "Vzz_1e21_V_per_m2": -2.79, "asymmetry": 0.14, "Vzz_axis": "at right angles to c", "contact_hyperfine_field_T": null}, "Ir5": {"isomer_shift_mm_per_s": 0.43, "quadrupole_splitting_mm_per_s": -0.46, "Vzz_1e21_V_per_m2": -2.95, "asymmetry": 0.26, "Vzz_axis": "at right angles to c", "contact_hyperfine_field_T": null}}, "mean_isomer_shift_mm_per_s": 0.43}, "structure": {"cell": {"a": 3.817, "c": 15.336}, "sites": [["Mn", "1a", 0, 0, 0], ["Mn", "2g", 0, 0, 0.2487], ["Ru", "1b", 0, 0, 0.5], ["Ir", "1c", 0.5, 0.5, 0], ["Ir", "1d", 0.5, 0.5, 0.5], ["Ir", "2h", 0.5, 0.5, 0.2501], ["Ir", "4i", 0, 0.5, 0.125], ["Ir", "4i", 0, 0.5, 0.3763]], "relaxed_in": "r²SCAN", "starting_structure": "a calculated one from the Alexandria database"}, "ground_state": {"method": "r²SCAN", "program": "dft", "energy_above_hull_meV_per_atom": 10, "magnetic_order": "antiferromagnetic"}, "notes_on_the_results": {"notes": ["The parameters are for atoms at rest. Velocities are for the γ ray of 73 keV. The splitting has the sign of eQVzz, for the ground level's tabulated quadrupole moment Q of +751 mb (Stone, IAEA, INDC(NDS)-0833, 2021). A site's number counts its element's sites in the structure's order.", "At Ir1 the calculation gives a contact hyperfine field of size 41.7 T.", "At Ir2, a coarser mesh of k-points changes the quadrupole splitting by 0.04 mm/s.", "So its gradient, in 10²¹ V/m², isn't given as a value: Vzz = −0.89 along c and η = 0.", "At Ir2 the calculation gives a contact hyperfine field of zero.", "At Ir3, a coarser mesh of k-points changes the quadrupole splitting by 0.06 mm/s.", "At Ir3 the calculation gives a contact hyperfine field of size 51.3 T.", "At Ir4 the calculation gives a contact hyperfine field of size 0.9 T.", "At Ir5, a coarser mesh of k-points changes the quadrupole splitting by 0.04 mm/s.", "At Ir5 the calculation gives a contact hyperfine field of size 37.1 T.", "By Löwdin's projections in the DFT code, Ir1's d orbitals hold 7.95 electrons, and dxy + dx²−y² − (dxz + dyz)/2 − dz² is +0.09, with z along the axis of Vzz; Ir3's d orbitals hold 7.93 electrons, and dxy + dx²−y² − (dxz + dyz)/2 − dz² is +0.10, with z along the axis of Vzz; Ir5's d orbitals hold 7.89 electrons, and dxy + dx²−y² − (dxz + dyz)/2 − dz² is +0.04, with z along the axis of Vzz. These counts move charge from anions to cations, so they compare only between sites with like neighbours, and to about 0.03 electron. A positive imbalance makes Vzz more positive, but uneven p orbitals, which aren't counted, often outweigh it.", "The isomer shift is against Ir metal, from the density at the nucleus by a straight line that is fitted to the measured shifts of 7 sites. So few sites make the known error itself unsure, and five of them are complex ions, which we calculated in salts of our own choice."]}, "run_times": {"this_property": ["r²SCAN single point with electric field gradients (32 atoms, 242 k-points, spin-polarised): 6.4 min on 16 vCPUs (Intel Xeon).", "r²SCAN single point with electric field gradients on a coarser k-mesh as a check (32 atoms, 128 k-points, spin-polarised): 53 s on 16 vCPUs (Intel Xeon).", "r²SCAN single point (32 atoms, 484 k-points, spin-polarised): 3.3 min on 16 vCPUs (AMD EPYC).", "Together these used 2.8 vCPU-hours."]}}